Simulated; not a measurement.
{"formula": "La2Rh3PdGa4", "space_group": "P-4m2", "property": "optical response and colour of a metal", "method": {"name": "r²SCAN", "program": "dft", "known_error": "In our tests on 21 metals, its reflectance near 633 nm missed the measured one by 4 percentage points in the median, but by 19 to 28 in copper, TiN and AuAl₂, and in an earlier test by 38 in VN."}, "notes": ["The spectrum is that of independent particles, without local fields or spin–orbit coupling. The free electrons' damping isn't calculated, but taken as 0.1 eV. The transitions between bands are smeared by 0.1 eV, and their lifetimes, which would smooth peaks and dips, are left out.", "A reflectance is a flat surface's at normal incidence, and the colour is that of its mirror reflection in daylight. They and ε are means over polarisations. The film is free-standing and has that mean ε, and the sunlight is AM1.5G. The sphere is far smaller than the wavelength, and a value for a range is a mean over photon energy. The dip is the lowest clear local minimum from 390 to 750 nm, and its place is only rough.", "r²SCAN misplaces the f levels of La, so the transitions from or to them are unreliable.", "The lowest plasmon is taken as the first energy at which ε₁ rises through zero with an ε₂ under 2, or under 5 if that zero is sharp. The strongest peak of energy loss can lie far higher. Over 8 eV ε₁ often grazes zero, so the plasmon can be many eV wide, and another zero could have counted. Its energy hasn't been tested against measurement."], "structure": {"cell": {"a": 4.293, "c": 10.281}, "sites": [["La", "2g", 0, 0.5, 0.2502], ["Rh", "1a", 0, 0, 0], ["Rh", "2g", 0, 0.5, 0.6291], ["Pd", "1b", 0.5, 0.5, 0], ["Ga", "1c", 0.5, 0.5, 0.5], ["Ga", "1d", 0, 0, 0.5], ["Ga", "2g", 0, 0.5, 0.8732]], "relaxed_in": "r²SCAN", "starting_structure": "a calculated one from the Alexandria database"}, "values": {"unscreened_plasma_energy_of_free_electrons_eV": 3.96, "least_unscreened_plasma_energy_over_polarisations_eV": 2.88, "polarisation_of_plasmon_and_onset": "across c", "lowest_plasmon_eV": 13.08, "interband_onset_eV": null, "reflectance_percent": {"450 nm": 54, "550 nm": 56, "633 nm": 50, "650 nm": 51}, "permittivity_at_633_nm": {"ε1": 0.11, "ε2": 17}, "dip_in_reflectance": {"wavelength_nm": 630, "reflectance_percent": 50}, "interband_ε2": {"0.5 eV": 83, "0.75 eV": 64, "1 eV": 43, "1.25 eV": 24, "1.5 eV": 20, "2 eV": 17, "3 eV": 11, "5 eV": 6.0}, "colour_CIELAB": {"L*": 79, "a*": -4, "b*": 0, "C*": 4}, "sunlight_absorbed_by_an_opaque_piece_percent": 38, "daylight_through_a_10_nm_film_percent": 25, "width_of_hyperbolic_range_eV": 0.0, "absorption_of_a_small_sphere_in_water_um2_per_um3": {"400 to 700 nm": 19, "700 to 1350 nm": 6.0}, "mean_interband_ε2_from_800_to_2500_nm": 44}, "ground_state": {"method": "r²SCAN", "program": "dft", "energy_above_hull_meV_per_atom": 29, "magnetic_order": "none"}, "notes_on_the_results": {"notes": ["The free electrons' plasma energy is 3.96 eV (4.4 across c and 2.9 along c). The plasmon is given for light polarised across c, where the crystal conducts best. That polarisation's ε₁ first rises through zero at 1.82 eV, but with an ε₂ of 17 that is too damped to count as a plasmon. The lowest zero that is sharp, or has little loss, is the plasmon at 13.08 eV.", "Up to 8 eV, the mean ε₂ of the transitions between bands has a local peak of 19 at 2.2 eV. For light polarised across c, the ε₂ of the transitions between bands is already over 1 at 0.3 eV, the lowest energy that is looked at, so no onset is given. A clear window, in which it stays under 1 just above the plasmon, is looked for only where the plasmon lies under 5 eV.", "At 633 nm, by axis, ε is 0.35 + 20i across c and −0.37 + 11i along c. Depending on the polarisation, it reflects 54% across c and 44% along c, a contrast of 9 points by the unrounded values.", "The absorption of a small sphere of it in water has no strong, clear peak between 0.5 and 5 eV, but rises to 74 μm² per μm³ by 5 eV. The sphere's plasmon needs ε₁ near −3.5 and a small ε₂.", "From 6.55 eV to 7.48 eV, ε₁ is negative for one polarisation and positive for another, and that is the widest of several such stretches. But to count as hyperbolic it has to be larger in size than ε₂ in both, and no such range is 0.05 eV wide. Within that stretch it comes nearest at 7.15 eV, where ε is 1.2 + 5.4i across c and −1.1 + 4.9i along c."]}, "run_times": {"this_property": ["r²SCAN single point with independent-particle optics (10 atoms, 294 k-points, 147-point k-mesh for the optics, 176 bands, k·p interpolation between the k-points): 2.3 min on 4 vCPUs (AMD EPYC)."]}}